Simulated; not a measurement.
{"series": "cyclo[CH2CH2CHCHCH2CHCHCH]* + O* → cyclo[CH2CHCHCH2CHCHCHCH]* + OH*, on the clean faces of conductors", "what_changes": "the face", "about": "These values are gathered from the members' own records, and the series may have further members that aren't given here. A pair of members is compared in the methods that have both. The methods disagree on it if two put it in opposite orders, each by more than any stated margin, and it's otherwise too close to tell if one is within that margin. Signs are counted likewise. A percentage is null where the mean size is within the margin. Agreement between methods doesn't show that they're right.", "quantities": [{"quantity": "the reaction's energy, in eV", "methods_and_checks": ["Plane-wave PAW DFT. rev-vdW-DF2 made the structures and vibrations, from starts that learned potentials proposed, and r²SCAN+rVV10, optB88-vdW and RPBE are single points on those structures. optB88-vdW is close kin to rev-vdW-DF2, so their agreement shows little, and RPBE has no dispersion, so it binds large fragments too weakly. A star marks what is adsorbed. Each fragment is alone in its cell on a clean face, where a film that grows is crowded and rough. Energies are electronic, with no zero-point energy unless they say so. Against 9 binding energies of H, O and small molecules on Ru, Rh and Ir, derived from measurements, the mean absolute error was 0.33 eV (29% of the mean size) in rev-vdW-DF2, 0.49 (43%) in r²SCAN+rVV10, 0.33 (29%) in optB88-vdW and 0.29 (25%) in RPBE. In rev-vdW-DF2, all of them were too strong. RPBE's error is mostly that of NH₃ and two alkanes, which it binds too weakly or not at all. In rev-vdW-DF2, 7 differences between them of over 0.2 eV (0.61 on average) were 25% off, and 100% had the right sign. So rev-vdW-DF2 missed our pass mark (0.2 eV and 25%, with differences under 50% off and 85% right in sign). Trends between faces are barely tested. No measured case had a halogen, a precursor or a large ligand, or was on Mo or a compound."], "members": [{"member": "Cu(111)", "rev-vdW-DF2": -0.23, "r²SCAN+rVV10": -0.41, "optB88-vdW": -0.13, "RPBE": 0.32}, {"member": "Rh(100)", "rev-vdW-DF2": -0.64, "r²SCAN+rVV10": -0.7, "optB88-vdW": -0.59, "RPBE": -0.57}], "agreement": {"margin": 0.05, "all methods but RPBE": {"on_each_member's_sign": {"agree": 2, "disagree": 0}, "on_each_pair's_order": {"agree": 1, "disagree": 0}}, "all methods": {"on_each_member's_sign": {"agree": 1, "disagree": 1}, "on_each_pair's_order": {"agree": 1, "disagree": 0}}, "r²SCAN+rVV10 against rev-vdW-DF2": {"on_each_member's_sign": {"agree": 2, "disagree": 0}, "on_each_pair's_order": {"agree": 1, "disagree": 0}, "mean_difference": -0.12, "mean_absolute_difference_as_percent_of_the_mean_size": 27.6, "mean_absolute_difference_in_changes_between_members_as_percent_of_their_mean_size": 29.3}, "optB88-vdW against rev-vdW-DF2": {"on_each_member's_sign": {"agree": 2, "disagree": 0}, "on_each_pair's_order": {"agree": 1, "disagree": 0}, "mean_difference": 0.075, "mean_absolute_difference_as_percent_of_the_mean_size": 17.2, "mean_absolute_difference_in_changes_between_members_as_percent_of_their_mean_size": 12.2}, "RPBE against rev-vdW-DF2": {"on_each_member's_sign": {"agree": 1, "disagree": 1}, "on_each_pair's_order": {"agree": 1, "disagree": 0}, "mean_difference": 0.31, "mean_absolute_difference_as_percent_of_the_mean_size": 71.3, "mean_absolute_difference_in_changes_between_members_as_percent_of_their_mean_size": 117.1}}}, {"quantity": "the barrier, as the rise from the reactants to the highest of them, the top and the products, in eV", "methods_and_checks": ["Plane-wave PAW DFT. rev-vdW-DF2 made the structures and vibrations, from starts that learned potentials proposed, and r²SCAN+rVV10, optB88-vdW and RPBE are single points on those structures. optB88-vdW is close kin to rev-vdW-DF2, so their agreement shows little, and RPBE has no dispersion, so it binds large fragments too weakly. A star marks what is adsorbed. Each fragment is alone in its cell on a clean face, where a film that grows is crowded and rough. Energies are electronic, with no zero-point energy unless they say so. Against 15 barriers of small molecules on Ru, Rh, Ir and NiAl, derived from measurements (three are those of functionals that match molecular beams, one of them RPBE), the mean absolute error was 0.41 eV (46% of the mean size) in rev-vdW-DF2, 0.50 (55%) in r²SCAN+rVV10, 0.35 (39%) in optB88-vdW and 0.16 (18%) in RPBE. On average rev-vdW-DF2 put the 7 from the gas 0.56 eV (77%) too low, the 5 splittings on the surface 0.29 eV (31%) too low and the 3 recombinations 0.28 eV (22%) too high. In rev-vdW-DF2, 29 differences between them of over 0.2 eV (0.87 on average) were 58% off, and 86% had the right sign. So rev-vdW-DF2 missed our pass mark (0.2 eV and 25%, with differences under 50% off and 85% right in sign). RPBE met it. Trends between faces are barely tested. No measured case had a halogen, a precursor or a large ligand, or was on Mo or a silicide."], "members": [{"member": "Cu(111)", "rev-vdW-DF2": 0.56, "r²SCAN+rVV10": 0.62, "optB88-vdW": 0.57, "RPBE": 0.81}, {"member": "Rh(100)", "rev-vdW-DF2": 0.82, "r²SCAN+rVV10": 0.92, "optB88-vdW": 0.84, "RPBE": 0.86}], "agreement": {"margin": 0.05, "all methods but RPBE": {"on_each_member's_sign": {"agree": 2, "disagree": 0}, "on_each_pair's_order": {"agree": 1, "disagree": 0}}, "all methods": {"on_each_member's_sign": {"agree": 2, "disagree": 0}, "on_each_pair's_order": {"agree": 0, "disagree": 0, "too_close_to_tell": 1}}, "r²SCAN+rVV10 against rev-vdW-DF2": {"on_each_member's_sign": {"agree": 2, "disagree": 0}, "on_each_pair's_order": {"agree": 1, "disagree": 0}, "mean_difference": 0.08, "mean_absolute_difference_as_percent_of_the_mean_size": 11.6, "mean_absolute_difference_in_changes_between_members_as_percent_of_their_mean_size": 15.4}, "optB88-vdW against rev-vdW-DF2": {"on_each_member's_sign": {"agree": 2, "disagree": 0}, "on_each_pair's_order": {"agree": 1, "disagree": 0}, "mean_difference": 0.015, "mean_absolute_difference_as_percent_of_the_mean_size": 2.2, "mean_absolute_difference_in_changes_between_members_as_percent_of_their_mean_size": 3.8}, "RPBE against rev-vdW-DF2": {"on_each_member's_sign": {"agree": 2, "disagree": 0}, "on_each_pair's_order": {"agree": 0, "disagree": 0, "too_close_to_tell": 1}, "mean_difference": 0.145, "mean_absolute_difference_as_percent_of_the_mean_size": 21.0, "mean_absolute_difference_in_changes_between_members_as_percent_of_their_mean_size": 80.8}}}]}